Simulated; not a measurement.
{"formula": "MgZnPo2", "space_group": "I-42d", "property": "electric field gradients and quadrupole couplings", "method": {"name": "r²SCAN+rVV10", "program": "dft", "known_error": "In our tests on 74 crystals, 83 quadrupole couplings of various elements lay typically 10% from the measured ones, and within 25% four times in five, though small ones can be far off."}, "notes": ["The gradients are for atoms at rest. Vzz is the tensor's principal value of largest size. A coupling is the size of eQVzz/h, for the isotope's tabulated quadrupole moment Q (Stone, IAEA, INDC(NDS)-0833, 2021).", "Spin–orbit coupling is left out, which can move the gradients at and beside Po. In our tests it moved some heavy elements' by next to nothing, and Bi's in Bi₂Se₃ by over half.", "We haven't compared a gradient at Po with measurement, so the known error doesn't cover it.", "The remaining notes are on the crystal's structure and ground state.", "Nearly all the compounds of Po from which the hull is built are copies of like elements' compounds, so a missing competing phase is likelier than usual.", "The ground state's two gaps alone don't show whether spin–orbit coupling has inverted the bands.", "Without spin–orbit coupling, the gap in r²SCAN+rVV10 of a compound of Pb, Bi or Po can be far wider than the real one, as it is in PbTe and Bi₂Te₃.", "With spin–orbit coupling a gap in r²SCAN+rVV10 is usually too narrow, unless the bands are inverted, so it needn't be nearer the real one than the gap without."], "caution": "Some of these results are doubtful; see the notes after them.", "values": {"sites": {"Mg": {"Vzz_1e21_V_per_m2": 0.185, "asymmetry": 0.0, "isotope": "25Mg", "quadrupole_coupling_size_MHz": 0.893, "highest_NQR_line_MHz": 0.268}, "Zn": {"Vzz_1e21_V_per_m2": -0.21, "asymmetry": 0.0, "Vzz_axis": "along c", "isotope": "67Zn", "quadrupole_coupling_size_MHz": 0.616, "highest_NQR_line_MHz": 0.185}, "Po": {"Vzz_1e21_V_per_m2": -23.4, "asymmetry": 0.96}}}, "structure": {"cell": {"a": 6.484, "c": 12.825}, "sites": [["Mg", "4a", 0, 0, 0], ["Zn", "4b", 0, 0, 0.5], ["Po", "8d", 0.2681, 0.25, 0.125]], "relaxed_in": "r²SCAN+rVV10", "starting_structure": "a guess, made by putting other elements into another crystal's structure, with its cell estimated from like compounds, by learned potentials and a fit to DFT's volumes"}, "ground_state": {"method": "r²SCAN+rVV10", "program": "dft", "energy_above_hull_meV_per_atom": 15, "magnetic_order": "none"}, "notes_on_the_results": {"notes": ["Where the asymmetry is near 1, Vzz's sign and axis say little."]}, "run_times": {"this_property": ["r²SCAN+rVV10 single point with electric field gradients (8 atoms, 147 k-points): 59 s on 4 vCPUs (Intel Xeon)."]}}